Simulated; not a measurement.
{"formula": "Sc2TeO6", "space_group": "P321", "property": "large polarons", "method": {"name": "r²SCAN, by Fröhlich's model and Feynman's solution of it, from the band masses, the Born charges and the vibrations at Γ", "program": "dft", "known_error": "In our tests on six simple semiconductors and halides, the electrons' coupling lay within 20% of the value that follows from measurements in five (listed by Devreese, arXiv:cond-mat/0004497) and was half of it in CuCl (whose measured phonon we took from memory), and holes, edges of d or f bands and compounds of Pb, Bi or Po weren't tested."}, "notes": ["Spin–orbit coupling is left out. Where the edge is made of the p, d or f levels of Te, it can change a mass severalfold, and the other values change with the mass.", "Masses are in electron masses, at the polar phonons' energy from each band edge, and α is the Fröhlich coupling. The model leaves out short-range forces, which can trap a carrier whatever its α.", "Here k is in the reciprocal vectors of the cell that is given.", "The remaining notes are on the crystal's structure and ground state.", "The gap in r²SCAN is typically 20 to 30% too narrow, by our tests."], "values": {"electron_frohlich_coupling": 2.34, "electron_polaron_binding_meV": 191, "electron_polaron_mass_m_e": 1.5, "hole_frohlich_coupling": null, "hole_polaron_binding_meV": null, "hole_polaron_mass_m_e": null, "mean_longitudinal_polar_phonon_meV": 79}, "structure": {"cell": {"a": 8.762, "c": 4.81}, "sites": [["Sc", "3e", 0.3708, 0, 0], ["Sc", "3f", 0.7064, 0, 0.5], ["Te", "1a", 0, 0, 0], ["Te", "2d", "1/3", "2/3", 0.4972], ["O", "6g", 0.0904, 0.2098, 0.2192], ["O", "6g", 0.1244, 0.5806, 0.2735], ["O", "6g", 0.2226, 0.4562, 0.7206]], "relaxed_in": "r²SCAN", "starting_structure": "a calculated one from the Materials Project"}, "ground_state": {"method": "r²SCAN", "program": "dft", "energy_above_hull_meV_per_atom": 0, "magnetic_order": "none"}, "notes_on_the_results": {"notes": ["ε∞ is 4.06 and ε₀ is 14.6, and 1/ε∞ − 1/ε₀, as a mean over directions, is 0.178. The longitudinal polar modes that screen most lie between 48 and 98 meV.", "Electrons, at Γ: the conductivity mass is 0.95, and α uses ⟨√m⟩² = 0.97. Summed over the polar modes, α is 2.34, and with a mean phonon of 79 meV the length √(ħ/2mω) is 7.0 Å. The polaron is bound by 191 meV, and its mass is 1.5.", "Holes, at M: the conductivity mass is 5.3, and α uses ⟨√m⟩² = 6.3. Summed over the polar modes, α is 5.97, and with a mean phonon of 79 meV the length √(ħ/2mω) is 2.8 Å. The polaron is bound by 527 meV, and its mass is 60. With the band's anisotropy, the coupling is taken to add to the polaron's mass as α = 6.69 would in a round band. By direction and band, the masses run from about 3.1 to 13 or more, so one mass stands for them only roughly. The polaron's binding and mass are unsure, since so strongly coupled a carrier may well trap itself and hop, which a large polaron's model doesn't describe. None of these numbers for the holes counts as a value, since in r²SCAN another valley at a point near k = (0, 0.23, 0.41), or a flat stretch of the band, lies within 0.05 eV of their edge, and the model leaves that out."]}, "run_times": {"this_property": ["r²SCAN DFPT Γ-point phonons, permittivity and Born charges with their ground state (27 atoms, 36 k-points, 36-point k-mesh for the density and further k-points of its own for the field's response): 86 s on 16 vCPUs (AMD EPYC).", "r²SCAN single point with band energies, 3 runs (27 atoms, 36 k-points): from 8 s (bands at 24 k-points) to 31 s (bands at 98 k-points) on 16 vCPUs, summing to 64 s.", "r²SCAN single point with band energies, 2 runs (27 atoms, 36 k-points): 18 s (bands at 3 k-points) and 29 s (bands at 18 k-points) on 4 vCPUs (AMD EPYC).", "Together these used 43 vCPU-minutes."]}}